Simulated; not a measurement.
{"material": "A free film of antipolar orthorhombic (Pbca) ZrO2 with (001) faces, 6 layers of cations thick, at -3% biaxial strain, bare", "series": ["A free film of antipolar orthorhombic (Pbca) ZrO2 with (001) faces, 6 layers of cations thick, bare. What changes is the strain.", "A free film of ZrO2 with faces that come from the fluorite cube's {100}, 6 layers of cations thick, at -3% biaxial strain, bare. What changes is the phase and its face.", "A free film of a compound in the phase antipolar orthorhombic (Pbca) with (001) faces, 6 layers of cations thick, at -3% biaxial strain, bare. What changes is the compound."], "method": "Plane-wave PAW DFT in VASP 6.6.1, with static nuclei and a 600 eV cutoff, on a neutral periodic film of Zr24O48 with 14 Å of vacuum and a dipole correction. It was cut from the crystal's r²SCAN+rVV10 structure (indexed on a cell of 10.068, 5.263 and 5.085 Å at 90.0°, 90.0° and 90.0°), with a face of 5.105 × 9.766 Å at 90.0°. Energies are on a 2×1 k-mesh that is shifted off Γ. Levels are on a 2×2 one with Γ, which can miss a band's edge, and so are HSE06's energies, as differences from r²SCAN+rVV10's. One-shot HSE06 is HSE06's energy and levels on r²SCAN+rVV10's orbitals, without self-consistency. There is no vibrational energy, substrate or electrode. The learned potential PET-MAD, with an electrostatic term of ours, relaxed 1784 arrangements of a face on 6 cuts of the crystal, with the inside held, and then 87 whole films. It also relaxed 18 starts made from the forms that like films take at another thickness or strain, in a smaller cell or in a like compound. With steps from PET-MAD, r²SCAN+rVV10 relaxed 4 structures, and this is the lowest that keeps the phase. The others ended +0.21, +0.36 and -0.87 eV from it. No larger cell was searched, and no other phase unless this film or a like one fell into it. Every atom was free, with no symmetry. The other functionals' values are single points on that structure and on its crystal's. By our own marks, a film keeps its phase if at most a twentieth of its middle layers' bonds break, as few are new, and as vectors they lie within 0.35 Å of the crystal's on average. A bond that moves by over 1.2 Å counts as broken.", "known_errors": ["r²SCAN+rVV10's bare surface energies, as means over Wulff shapes, against 17 measured on oxides, nearly all by calorimetry on powders: 28% off on average (our mark is 25%), and 7 are too large in size; the changes between them are 79% off (mark 50%), and 37 of 49 go the right way. This missed our marks. The measurements disagree too: monoclinic ZrO2 has 3.45 J/m² by its heat of solution (Radha et al., 2009), and 1.93 by that of adsorbing water (Drazin and Castro, 2015).", "r²SCAN+rVV10's shifts of the outer atoms, against 18 from diffraction on TiO2, Al2O3, MgO and ZnO: 64% off on average (our mark is 40%), and 12 are too large in size; 16 of 18 have the right sign. This missed our marks.", "The crystals' ionisation energies in HSE06, one-shot or self-consistent, against 9 from photoemission on oxides and GaN: 7% off on average (our mark is 10%), and 3 are too large in size; the changes between them are 71% off (mark 50%), and 24 of 27 go the right way. This missed our marks.", "A search with twice the effort, from another seed, found a lower form, by over 0.02 J/m², in 0 of 40 bare films that keep their phase. The largest gain was 0.00 J/m², or 0% of their mean surface energy.", "The records give the forms so found, but a film with no such start may have missed as much.", "In PBEsol, Quantum ESPRESSO's energies for each area differ from VASP's by 1.1% on average, in 82 of our bare films.", "On average over the 319 of our bare ZrO2 films that had both, one-shot HSE06 differs from self-consistent HSE06 by 0.2% in the energy for each area, +0.05 eV (+0.6%) in the ionisation energy and +0.12 eV (+2.4%) in the gap."], "doubts": ["Some of these results are doubtful; see the notes after them."], "thickness_at_the_crystal's_density_nm": 1.56, "r²SCAN+rVV10_phase": "Of the 84 bonds that its middle has as cut, it has broken 0, and it has made 0 new. As vectors they lie 0.03 Å from the crystal's. The coordination there is 6.8. So it keeps its phase. It is only metastable, as another film that was found lies 0.87 eV a cell (36 meV per cation) lower in r²SCAN+rVV10, at the same lattice. Of the 84 bonds that that one's middle has as cut, it has broken 18, and it has made 6 new. As vectors they lie 0.63 Å from the crystal's. The coordination there is 6.4. So it has left its phase, as it was cut. Of the compound's crystals that we calculated, each turned and strained to fit, the nearest to its middle is non-polar orthorhombic (Pbcn), with the atoms a root-mean-square 0.26 Å off, and the next is monoclinic (P2₁/c), at 0.27 Å. That is no close fit.", "energies": {"about": "The film's energy over that of its crystal under the same strain, for the area of its two faces, so it's their mean.", "surface_energy_J_per_m2": {"r²SCAN+rVV10": 2.015, "r²SCAN": 1.763, "PBEsol": 1.677, "LDA": 1.949, "one-shot HSE06": 1.673, "spread_as_percent_of_the_main_value": 17}, "the_compound's_usual_phase": "monoclinic (P2₁/c)", "the_film's_energy_over_that_phase's_crystal_meV_per_cation": {"r²SCAN+rVV10": 637.6, "r²SCAN": 602.5, "PBEsol": 551.4, "LDA": 569.2, "one-shot HSE06": 573.5}, "its_own_crystal's_part_of_that_meV_per_cation": {"r²SCAN+rVV10": 115.0, "r²SCAN": 145.4, "PBEsol": 116.4, "LDA": 63.8, "one-shot HSE06": 139.6}}, "r²SCAN+rVV10_stress": {"about": "The film's stress beyond its crystal's, as the mean of its two faces. It's positive where a face would shrink, and x is along the cell's first axis.", "surface_stress_N_per_m": {"xx": 3.52, "yy": 3.2, "xy": 0.01}, "the_crystal's_own_GPa": {"xx": -16.81, "yy": -13.51, "xy": 0.01}}, "levels_eV": {"the_top's_vacuum_over_the_bottom's": {"r²SCAN+rVV10": 0.0, "r²SCAN": 0.0, "PBEsol": 0.0, "LDA": 0.0}, "about_the_edges": "Against the vacuum beside each face. The film's own edges are its last filled and first empty levels, wherever in the film they lie. The crystal's edges are those of the bulk, placed by the mean potential at the middle layers' cations, so they leave out surface states and confinement.", "the_film's_own_edges": {"r²SCAN+rVV10": {"top": {"ionisation_energy": 6.8, "electron_affinity": 3.07}, "bottom": {"ionisation_energy": 6.8, "electron_affinity": 3.07}, "gap": 3.72}, "one-shot HSE06": {"top": {"ionisation_energy": 7.57, "electron_affinity": 2.63}, "bottom": {"ionisation_energy": 7.57, "electron_affinity": 2.63}, "gap": 4.94}}, "the_crystal's_edges": {"r²SCAN+rVV10": {"top": {"ionisation_energy": 7.08, "electron_affinity": 2.84}, "bottom": {"ionisation_energy": 7.08, "electron_affinity": 2.84}, "gap": 4.24}, "one-shot HSE06": {"top": {"ionisation_energy": 7.85, "electron_affinity": 2.39}, "bottom": {"ionisation_energy": 7.85, "electron_affinity": 2.39}, "gap": 5.46}}}, "r²SCAN+rVV10_structure": {"about": "Coordinations are Hoppe's effective ones, with their weighted bond lengths. An anion's charge is Bader's, with its hydrogens'. A face's anions are those down to 1.2 Å under its outer layer of cations.", "space_group_within_0.05_A": "P2_1/c", "its_cut_leaves_two_like_faces": true, "the_crystal": {"coordination": 6.8, "bond_A": 2.124, "bader_charge_e": 2.67, "anions": ["8 O on 3 cations at 2.10 Å, -1.33 e", "8 O on 4 cations at 2.16 Å, -1.34 e"]}, "layers_of_cations_from_the_top": {"coordination": [5.1, 6.7, 6.8, 6.8, 6.7, 5.1], "bond_A": [2.062, 2.124, 2.124, 2.124, 2.124, 2.062], "bader_charge_e": [2.59, 2.67, 2.67, 2.67, 2.67, 2.59]}, "spacings_between_them_A": [2.574, 2.603, 2.598, 2.603, 2.574], "their_changes_from_the_crystal's_percent": [-1.0, 0.0, -0.1, 0.0, -1.1], "each_face's_anions_and_any_foreign_ones_inside": {"top": ["4 O on 2 cations at 2.01 Å, -1.28 e", "2 O on 3 cations at 2.13 Å, -1.31 e", "2 O on 4 cations at 2.20 Å, -1.35 e"], "bottom": ["4 O on 2 cations at 2.01 Å, -1.28 e", "2 O on 3 cations at 2.13 Å, -1.31 e", "2 O on 4 cations at 2.20 Å, -1.35 e"]}, "cell_A": [[5.105, 0.0, 0.0], [0.0, 9.766, 0.0], [0.0, 0.0, 29.3]], "fractional_positions": {"O": "0.1710 0.0019 0.7618; 0.6711 0.4974 0.7618; 0.1140 0.6782 0.7370; 0.6139 0.8211 0.7369; 0.1287 0.2181 0.7013; 0.6287 0.2812 0.7012; 0.7420 0.0229 0.6807; 0.2418 0.4762 0.6806; 0.2554 0.9721 0.6753; 0.7553 0.5270 0.6753; 0.8891 0.7932 0.6505; 0.3890 0.7058 0.6505; 0.3747 0.2042 0.6132; 0.8746 0.2947 0.6131; 0.2331 0.9741 0.5890; 0.7331 0.5247 0.5890; 0.7583 0.0266 0.5888; 0.2583 0.4722 0.5888; 0.6148 0.7951 0.5636; 0.1149 0.7037 0.5636; 0.6119 0.2930 0.5245; 0.1119 0.2056 0.5244; 0.2344 0.4739 0.5000; 0.7343 0.0245 0.5000; 0.7587 0.5245 0.5000; 0.2587 0.9739 0.5000; 0.8811 0.7929 0.4756; 0.3811 0.7055 0.4755; 0.3782 0.2035 0.4364; 0.8782 0.2949 0.4364; 0.7346 0.5264 0.4112; 0.2347 0.9720 0.4112; 0.2598 0.4739 0.4110; 0.7599 0.0245 0.4110; 0.1181 0.7040 0.3868; 0.6183 0.7945 0.3868; 0.1038 0.2056 0.3495; 0.6038 0.2930 0.3495; 0.2374 0.4719 0.3247; 0.7374 0.0268 0.3247; 0.7508 0.5227 0.3194; 0.2508 0.9760 0.3193; 0.3640 0.7178 0.2988; 0.8639 0.7809 0.2987; 0.8787 0.3208 0.2631; 0.3786 0.1779 0.2631; 0.3216 0.5017 0.2382; 0.8216 0.9972 0.2382", "Zr": "0.4857 0.6326 0.7213; 0.9858 0.8667 0.7213; 0.4240 0.0991 0.7207; 0.9239 0.4001 0.7207; 0.5218 0.3831 0.6348; 0.0219 0.1160 0.6348; 0.5403 0.8857 0.6316; 0.0402 0.6132 0.6315; 0.9585 0.3852 0.5454; 0.4585 0.1132 0.5454; 0.9651 0.8849 0.5433; 0.4652 0.6138 0.5433; 0.5280 0.3848 0.4567; 0.0280 0.1137 0.4567; 0.0344 0.6132 0.4546; 0.5345 0.8852 0.4546; 0.9526 0.3855 0.3685; 0.4526 0.1130 0.3685; 0.4709 0.6157 0.3652; 0.9710 0.8828 0.3652; 0.0686 0.5989 0.2793; 0.5686 0.8999 0.2792; 0.0068 0.1324 0.2787; 0.5069 0.3665 0.2787"}}, "notes_on_the_results": {"doubts": ["Any faces with which it leaves its phase are passed over, so its faces needn't be those that it has at other thicknesses.", "No barrier towards the lower film was calculated, so this one may only rest on a shoulder on the way there."]}, "run_times": ["a crystal's r²SCAN+rVV10 relaxation in VASP, with steps from PET-MAD, 11 runs (12 to 24 atoms): 274 to 1,537 s each on 16 vCPUs (AMD EPYC, Intel Xeon).", "a search of the faces with the learned potential PET-MAD, 6 runs (72 atoms): 268 to 629 s each on 16 vCPUs (AMD EPYC, Intel Xeon).", "a film's r²SCAN+rVV10 relaxation in VASP, with steps from PET-MAD, 4 runs (72 atoms): 682 to 1,372 s each on 16 vCPUs (AMD EPYC, Intel Xeon).", "relaxations with the learned potential PET-MAD, 4 runs (72 atoms): 67 to 142 s each on 8 vCPUs (AMD EPYC).", "a film's single points in VASP, in r²SCAN+rVV10, r²SCAN, PBEsol and the LDA, with Bader's charges by critic2 (72 atoms): 2,141 s on 16 vCPUs (Intel Xeon).", "a film's one-shot HSE06 single point in VASP, after one in r²SCAN+rVV10 (72 atoms): 1,382 s on 32 vCPUs (Intel Xeon).", "a crystal's single points in VASP, in r²SCAN+rVV10, r²SCAN, PBEsol and the LDA, with Bader's charges by critic2, 2 runs (24 atoms): 305 to 323 s each on 8 vCPUs (Intel Xeon).", "a crystal's one-shot HSE06 single point in VASP, after one in r²SCAN+rVV10, 3 runs (24 atoms): 269 to 330 s each on 16 vCPUs (AMD EPYC, Intel Xeon).", "a crystal's single points in VASP, in r²SCAN+rVV10, r²SCAN, PBEsol and the LDA, with Bader's charges by critic2, 2 runs (12 to 24 atoms): 179 to 523 s each on 16 vCPUs (AMD EPYC).", "a crystal's one-shot HSE06 single point in VASP, after one in r²SCAN+rVV10 (12 atoms): 197 s on 8 vCPUs (AMD EPYC).", "a crystal's r²SCAN+rVV10 relaxation in VASP, with steps from PET-MAD, 2 runs (12 atoms): 330 to 446 s each on 8 vCPUs (Intel Xeon)."]}